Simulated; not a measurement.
{"formula": "In3Cr2Cl7", "space_group": "C2/m", "property": "Bader charges", "method": {"name": "r²SCAN+U+rVV10 (U = 1 eV on Cr), with Bader's analysis of the density", "program": "our DFT code", "known_error": "In our tests on over 100 crystals, our DFT code's and VASP's mean charges of an element differed by 0.01 e in the median, and by about 0.3 e at most, in perchlorates, where our DFT code's match a calculation with all the electrons."}, "notes": ["Sites are numbered by element in the order of the structure's list, and are given only where an element's atoms differ by 0.05 e or more.", "A Bader charge is not an oxidation state: in a salt it's usually smaller, and in an alloy it also counts how the atoms share the space.", "Our own script averages the atoms' charges, and gives any maximum of the density on a bond between two like atoms of a non-metal or metalloid to those atoms.", "Electrons between the atoms, as in an electride, count as an atom's unless the density has a maximum there.", "The remaining notes are on the crystal's structure and ground state.", "r²SCAN+U+rVV10 can choose the wrong magnetic order, or give one to a crystal that really has none.", "With a U, an order of the d orbitals can distort a crystal far more than it really does."], "caution": "The crystal's structure or ground state is in some doubt; see the notes after the results.", "structure": {"cell": {"a": 24.377, "b": 4.963, "c": 9.931, "beta": 90.9}, "sites": [["In", "4i", 0.303, 0, 0.1867], ["In", "4i", 0.3063, 0, 0.6901], ["In", "4i", 0.499, 0, 0.2422], ["Cr", "4i", 0.1, 0, 0.5043], ["Cr", "4i", 0.1008, 0, 0.003], ["Cl", "2a", 0, 0, 0], ["Cl", "2c", 0, 0, 0.5], ["Cl", "4i", 0.0982, 0, 0.7604], ["Cl", "4i", 0.1001, 0, 0.2442], ["Cl", "4i", 0.1981, 0, 0.4969], ["Cl", "4i", 0.201, 0, 0.9941], ["Cl", "4i", 0.4002, 0, 0.5008], ["Cl", "4i", 0.4003, 0, 0.9994]], "relaxed_in": "r²SCAN+U+rVV10 (U = 1 eV on Cr)", "starting_structure": "a calculated one from the Alexandria database"}, "values": {"mean_charges_e": {"In": 0.81, "Cr": 1.39, "Cl": -0.74}, "charges_of_unlike_sites_e": {"In1": 0.79, "In2": 0.79, "In3": 0.84, "Cr1": 1.36, "Cr2": 1.41}, "mean_basin_volumes_Å3": {"In": 29.8, "Cr": 10.8, "Cl": 27.1}}, "ground_state": {"method": "r²SCAN+U+rVV10", "program": "our DFT code", "energy_above_hull_meV_per_atom": 24, "magnetic_order": "ferromagnetic", "kind_of_order_is_decided_in_this_method": false}, "notes_on_the_results": {"notes": ["The remaining notes are on the crystal's structure and ground state.", "The crystal's relaxation began in space group I4/mmm with 12 atoms in the primitive cell, and didn't keep that symmetry.", "The magnetic order is undecided, since an order that lay near or below parallel spins in rougher runs has no final run on this structure.", "The crystal comes out as a metal with its U, which suits insulators: a U favours moments, and an order of charges or orbitals that would open a gap can be missed."]}, "run_times": {"this_property": ["Our DFT code, r²SCAN+U+rVV10 single point with Bader charges (48 atoms, 80 k-points, spin-polarised): 11 min on 16 vCPUs (Intel Xeon)."]}}